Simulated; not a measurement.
{"formula": "Sc6SeO12", "space_group": "R-3", "property": "Bader charges", "method": {"name": "r²SCAN, with Bader's analysis of the density", "program": "our DFT code", "known_error": "In our tests on over 100 crystals, our DFT code's and VASP's mean charges of an element differed by 0.01 e in the median, and by about 0.3 e at most, in perchlorates, where our DFT code's match a calculation with all the electrons."}, "notes": ["Sites are numbered by element in the order of the structure's list, and are given only where an element's atoms differ by 0.05 e or more.", "A Bader charge is not an oxidation state: in a salt it's usually smaller, and in an alloy it also counts how the atoms share the space.", "Our own script averages the atoms' charges, and gives any maximum of the density on a bond between two like atoms of a non-metal or metalloid to those atoms.", "The remaining notes are on the crystal's structure and ground state.", "The gap in r²SCAN is typically 20 to 30% too narrow, by our tests."], "structure": {"cell": {"a": 9.091, "c": 8.712}, "sites": [["Sc", "18f", 0.0406, 0.2545, 0.6417], ["Se", "3a", 0, 0, 0], ["O", "18f", 0.0283, 0.2225, 0.3993], ["O", "18f", 0.0399, 0.1841, 0.8875]], "relaxed_in": "r²SCAN", "starting_structure": "a calculated one from the Alexandria database"}, "values": {"mean_charges_e": {"Sc": 2.11, "Se": 2.91, "O": -1.3}, "charges_of_unlike_sites_e": {"O1": -1.36, "O2": -1.24}, "mean_basin_volumes_Å3": {"Sc": 8.4, "Se": 6.4, "O": 12.6}}, "ground_state": {"method": "r²SCAN", "program": "our DFT code", "energy_above_hull_meV_per_atom": 2, "magnetic_order": "none"}, "run_times": {"this_property": ["Our DFT code, r²SCAN single point with Bader charges (19 atoms, 176 k-points): 30 s on 4 vCPUs (AMD EPYC)."]}}